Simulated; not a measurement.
{"formula": "Sc4Ir3Zn", "space_group": "R-3m", "property": "surface energy and work function", "of": {"face": "(1 0 -1 1)", "terminations": ["Sc, with Ir at 0.48 Å, Sc at 0.98 Å, Ir at 1.45 Å, Sc at 1.93 Å and Ir at 2.42 Å beneath it as cut", "Zn, with Sc at 0.49 Å beneath it as cut"]}, "method": {"name": "r²SCAN on a slab", "program": "dft", "known_error": "In our r²SCAN tests, work functions were 0.2 eV too low on average and up to 0.7 (37 faces of 16 crystals), and five elements' mean surface energies within 21% of measurement; compounds' are untested."}, "notes": ["The surface stress is rough: in our test on one face of a metal, it went from 0.8 to 1.9 N/m with the mesh and the thickness.", "The cut breaks 23.0 Sc–Ir (2.78 to 2.82 Å), 14.4 Sc–Sc (3.20 to 3.29 Å), 11.5 Sc–Zn (2.81 to 2.85 Å), 8.6 Ir–Zn (3.22 Å) and 5.8 Ir–Ir (3.25 Å) bonds per nm², for the two new faces together.", "The slab's two sides differ, so its energy and stress are their means, and any pair of numbers is in the order of the terminations.", "The slab is bare and stoichiometric. A learned potential (PET-OMat) chose its cut and starting positions, from which r²SCAN relaxed it, with its middle held. A reconstruction may have been missed, and no other thickness was tried.", "The values leave out spin–orbit coupling."], "caution": "Some of these results are doubtful; see the notes after them.", "values": {"mean_surface_energy_J_per_m2": 1.75, "work_function_eV": [3.06, 3.53], "mean_tensile_surface_stress_averaged_over_directions_N_per_m": 1.3, "outer_atoms_move_out_from_slab_middle_A": [{"Sc": -0.11}, {"Zn": 0.04}]}, "structure": {"cell": {"a": 4.565, "c": 22.512}, "sites": [["Sc", "6c", 0, 0, 0.1231], ["Sc", "6c", 0, 0, 0.3735], ["Ir", "3a", 0, 0, 0], ["Ir", "6c", 0, 0, 0.2489], ["Zn", "3b", 0, 0, 0.5]], "relaxed_in": "r²SCAN", "starting_structure": "a guess, made by putting other elements into another crystal's structure, and relaxing or resizing it with learned potentials", "slab": {"atoms": 24, "thickness_A": 11.7, "surface_cell": {"a": 4.57, "b": 7.95, "gamma": 106.7}}}, "ground_state": {"method": "r²SCAN", "program": "dft", "energy_above_hull_meV_per_atom": 0, "magnetic_order": "none"}, "notes_on_the_results": {"notes": ["Relaxing forms new Ir–Zn bonds of 2.66 Å in place of severed ones.", "It moves Zn atoms by up to 2.5 Å, so the values are of a face that has rearranged, and may no longer end as it was cut.", "Another cut of this face gives 1.73 J/m².", "The remaining notes are on the crystal's structure and ground state.", "Learned potentials relaxed some other structures of this formula and put them higher, and DFT didn't calculate them, so one may still be lower."]}, "run_times": {"this_property": ["The learned potential PET-OMat, first guess at the structure, which DFT may not use (8 atoms): 10 s on 4 vCPUs (AMD EPYC).", "The learned potential PET-OMat, screening and relaxations of candidate slabs, 3 runs (at most 112 atoms): from 41 s (1 face) to 3.8 min (15 faces) on 16 vCPUs, summing to 5.6 min.", "r²SCAN relaxation in a fixed cell, 7 runs (cell with vacuum): from 18 s (16 atoms, 64 k-points, 5 steps) to 6.1 min (48 atoms, 20 k-points, 7 steps) on 16 vCPUs (Intel Xeon), summing to 15 min.", "r²SCAN single point, 3 runs: from 78 s (16 atoms, 144 k-points, cell with vacuum) to 3.3 min (8 atoms, 1,428 k-points) on 4 vCPUs (Intel Xeon), summing to 6.3 min.", "r²SCAN single point, 10 runs: from 45 s (8 atoms, 1,512 k-points) to 6.2 min (48 atoms, 42 k-points, cell with vacuum) on 16 vCPUs (Intel Xeon), summing to 21 min.", "Together these used 12 vCPU-hours.", "These runs were for 7 cuts of its faces together."]}}